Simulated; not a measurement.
{"material": "amorphous Ti₀.₉Al₀.₁O₁.₉₅ on Ga₂AsSb", "family": "amorphous insulators on silicon, germanium and other cubic channels", "design": {"channel": "Ga2AsSb", "host": "Ti", "guest": "Al", "share": 0.1, "nitrogen": 0}, "what": "one periodic stack of amorphous Ti₀.₉Al₀.₁O₁.₉₅ and Ga₂AsSb(001), with two interfaces", "formula": "Al6Ga48Ti49As20O119Sb20", "method": "A stack is periodic, with two abrupt interfaces on Ga₂AsSb(001), and has no native oxide, interlayer, hydrogen or fixed charge. Both of the channel's faces end in Ga. The insulator has just enough extra anions to take the electrons of the faces' cut bonds. The channel is an unstrained, ordered cell of eight atoms, and not a random alloy. The insulator was melted and quenched between the faces by the learned potential PET-MAD, with every mass set to 25 u, under restraints that keep the channel whole, its back bonds free of anions, the anions apart and the film unpolarised. Then r²SCAN relaxed it for up to about eight steps at one k-point, with the channel's inner planes held, and lined up the two sides by the potentials at their atoms. The insulator's edges are medians over 6 cells of the glass alone, which PET-MAD quenched and r²SCAN relaxed. They are from PBE0 with 1/ε∞ of exact exchange, in one snapshot of PET-MAD's zero-point and 300 K vibrations. The channel's edges are HSE06's at r²SCAN's lattice, with the valence edge raised as spin–orbit coupling raises r²SCAN's. The code is our DFT code, but for the channel's lattice and spin–orbit shift and the glass's ε∞, which are VASP's.", "check_against_measurements": {"summary": "This method failed its check, against internal photoemission from one group on 12 channels and photoemission from seven groups on silicon. Between channels, a change in the insulator's conduction edge over the channel's valence edge was 0.68 eV off (root mean square), where 0.5 was allowed and predicting no change gives 0.70. A change of insulator was 0.69 eV off for electrons, against 0.64, and 0.87 for holes, against 0.92. Without silica, both were about twice as far off as predicting no change. Against internal photoemission, the conduction edges of insulators other than silica lay 0.5 eV too low on silicon, on average, and 0.5 eV too high on germanium. Barriers for holes were 0.7 eV too high on average, and Al₂O₃'s and HfO₂'s on silicon 0.9 to 2.3 eV too high. Nine of the alloy channels weren't compared, SiGe among them. The channel's gap, which the barrier for electrons subtracts, is unchecked, as are the density, the permittivity and the bonds.", "properties": {}}, "caveats": ["The potential feels no long-range field, and it sets where the ions near the interface end up, and so the interface's dipole. Melting eight pairs again in r²SCAN moved their mean barriers by up to 0.7 eV, and the standard errors leave that out.", "A stack has a gap if r²SCAN gives it over 0.3 eV at its one k-point. The others are averaged in, and the mean is unsound if they are the majority.", "By our own rule, a cell is partly crystallised if its cations' strongest Bragg peak is over half a perfect crystal's. Glassy ones have 0.15 to 0.4 of it, and some lie between.", "The hybrid's gaps of these glasses can miss those of real films by about 2 eV either way. Silica's is 9.9 eV against a measured 8.9 (Afanas'ev and Stesmans, 2000)."], "this_stack": {"electron_barrier_ev": 1.055, "hole_barrier_ev": 3.291, "r2scan_gap_at_one_k_point_ev": 0.912}, "mean_of_all_stacks": {"electron_barrier_ev": 1.006, "hole_barrier_ev": 3.342, "percent_with_a_gap": 100.0}, "partly_crystallised": false, "strongest_bragg_peak_of_the_cations": 0.269, "mean_atom_of_the_channel_faces": {"bonds_to_insulator_anions": 2.125, "bonds_to_insulator_cations": 0.25, "bonds_along_the_face": 0.0, "share_with_under_four_bonds": 0.0}, "largest_force_left_ev_angstrom": 0.124, "quench_ps": 14.4, "structure_from_learned_potential": {"lattice_angstrom": [[11.814, 0.0, 0.0], [0.0, 11.814, 0.0], [0.0, 0.0, 34.063]], "sites_fractional": [["Ga", 0.9918, 0.9755, 0.4244], ["Ga", 0.2195, 0.2341, 0.4249], ["Ga", 0.9838, 0.477, 0.4283], ["Ga", 0.2778, 0.7799, 0.4286], ["Ga", 0.4874, 0.9739, 0.4402], ["Ga", 0.7868, 0.2819, 0.4387], ["Ga", 0.5628, 0.5125, 0.4425], ["Ga", 0.7392, 0.7794, 0.4307], ["As", 0.1197, 0.3749, 0.3857], ["Sb", 0.3848, 0.1236, 0.3931], ["As", 0.1332, 0.8716, 0.3869], ["Sb", 0.3897, 0.6111, 0.3962], ["As", 0.6442, 0.3802, 0.3934], ["Sb", 0.8717, 0.1295, 0.3899], ["As", 0.6095, 0.8793, 0.3883], ["Sb", 0.8688, 0.6319, 0.3922], ["Ga", 0.0066, 0.2464, 0.3454], ["Ga", 0.2469, 0.006, 0.3468], ["Ga", 0.0097, 0.7447, 0.3473], ["Ga", 0.2452, 0.5044, 0.3481], ["Ga", 0.5161, 0.2538, 0.3495], ["Ga", 0.736, 0.0028, 0.3478], ["Ga", 0.5033, 0.7423, 0.3475], ["Ga", 0.7449, 0.5058, 0.3469], ["As", 0.125, 0.125, 0.3035], ["Sb", 0.375, 0.375, 0.3035], ["As", 0.125, 0.625, 0.3035], ["Sb", 0.375, 0.875, 0.3035], ["As", 0.625, 0.125, 0.3035], ["Sb", 0.875, 0.375, 0.3035], ["As", 0.625, 0.625, 0.3035], ["Sb", 0.875, 0.875, 0.3035], ["Ga", 0.0087, 0.0, 0.2601], ["Ga", 0.2413, 0.25, 0.2601], ["Ga", 0.0087, 0.5, 0.2601], ["Ga", 0.2413, 0.75, 0.2601], ["Ga", 0.5087, 0.0, 0.2601], ["Ga", 0.7413, 0.25, 0.2601], ["Ga", 0.5087, 0.5, 0.2601], ["Ga", 0.7413, 0.75, 0.2601], ["As", 0.125, 0.375, 0.2168], ["Sb", 0.375, 0.125, 0.2168], ["As", 0.125, 0.875, 0.2168], ["Sb", 0.375, 0.625, 0.2168], ["As", 0.625, 0.375, 0.2168], ["Sb", 0.875, 0.125, 0.2168], ["As", 0.625, 0.875, 0.2168], ["Sb", 0.875, 0.625, 0.2168], ["Ga", 0.0087, 0.25, 0.1734], ["Ga", 0.2413, 0.0, 0.1734], ["Ga", 0.0087, 0.75, 0.1734], ["Ga", 0.2413, 0.5, 0.1734], ["Ga", 0.5087, 0.25, 0.1734], ["Ga", 0.7413, 0.0, 0.1734], ["Ga", 0.5087, 0.75, 0.1734], ["Ga", 0.7413, 0.5, 0.1734], ["As", 0.125, 0.125, 0.1301], ["Sb", 0.375, 0.375, 0.1301], ["As", 0.125, 0.625, 0.1301], ["Sb", 0.375, 0.875, 0.1301], ["As", 0.625, 0.125, 0.1301], ["Sb", 0.875, 0.375, 0.1301], ["As", 0.625, 0.625, 0.1301], ["Sb", 0.875, 0.875, 0.1301], ["Ga", 0.9987, 0.0079, 0.0858], ["Ga", 0.238, 0.2504, 0.0865], ["Ga", 0.0089, 0.5004, 0.0861], ["Ga", 0.2353, 0.7542, 0.0866], ["Ga", 0.51, 0.003, 0.087], ["Ga", 0.7332, 0.256, 0.0829], ["Ga", 0.5082, 0.501, 0.0861], ["Ga", 0.7442, 0.747, 0.0887], ["As", 0.1161, 0.3691, 0.0431], ["Sb", 0.3809, 0.1357, 0.0427], ["As", 0.114, 0.8793, 0.0437], ["Sb", 0.3691, 0.6259, 0.0465], ["As", 0.6107, 0.3816, 0.037], ["Sb", 0.8556, 0.119, 0.0391], ["As", 0.6285, 0.8728, 0.0486], ["Sb", 0.8722, 0.6244, 0.0433], ["Ga", 0.999, 0.2401, 0.9991], ["Ga", 0.2219, 0.0243, 0.0082], ["Ga", 0.9715, 0.7775, 0.0004], ["Ga", 0.2554, 0.4799, 0.0048], ["Ga", 0.4535, 0.2904, 0.9909], ["Ga", 0.749, 0.9558, 0.9967], ["Ga", 0.515, 0.746, 0.0083], ["Ga", 0.705, 0.5405, 0.0003], ["O", 0.6147, 0.5029, 0.9073], ["O", 0.8679, 0.561, 0.8777], ["Ti", 0.5432, 0.1244, 0.5898], ["Al", 0.2008, 0.7652, 0.7153], ["O", 0.122, 0.9961, 0.8296], ["Ti", 0.1767, 0.5785, 0.4979], ["O", 0.1956, 0.0408, 0.6061], ["Ti", 0.1471, 0.6747, 0.9371], ["O", 0.6146, 0.6559, 0.9829], ["O", 0.0938, 0.6553, 0.5421], ["O", 0.5465, 0.5603, 0.5629], ["O", 0.8793, 0.866, 0.5536], ["Ti", 0.3564, 0.7851, 0.5107], ["Ti", 0.5261, 0.4561, 0.8691], ["O", 0.0808, 0.961, 0.9221], ["O", 0.9249, 0.5215, 0.7447], ["O", 0.1199, 0.1135, 0.4345], ["O", 0.2808, 0.6636, 0.8298], ["Al", 0.6289, 0.6842, 0.6709], ["Al", 0.0026, 0.5199, 0.867], ["O", 0.5511, 0.6131, 0.8407], ["Ti", 0.363, 0.8819, 0.9328], ["Ti", 0.3343, 0.9992, 0.7221], ["O", 0.4455, 0.8456, 0.9734], ["O", 0.7404, 0.7358, 0.9146], ["O", 0.279, 0.8448, 0.5535], ["O", 0.7384, 0.6632, 0.538], ["Ti", 0.3623, 0.5718, 0.668], ["O", 0.8777, 0.8846, 0.9777], ["O", 0.7163, 0.2289, 0.4826], ["O", 0.1241, 0.4199, 0.527], ["Ti", 0.6768, 0.965, 0.6761], ["O", 0.3433, 0.063, 0.6698], ["Ti", 0.3355, 0.3227, 0.6056], ["O", 0.3899, 0.4061, 0.5537], ["Ti", 0.9908, 0.9202, 0.8214], ["O", 0.7647, 0.4162, 0.6918], ["Ti", 0.3836, 0.2991, 0.815], ["O", 0.6194, 0.8337, 0.6741], ["O", 0.219, 0.3188, 0.6361], ["Ti", 0.6581, 0.1173, 0.5109], ["O", 0.4406, 0.1266, 0.7287], ["O", 0.2172, 0.903, 0.6961], ["Ti", 0.7733, 0.5246, 0.7293], ["O", 0.5581, 0.1318, 0.865], ["O", 0.388, 0.4665, 0.623], ["O", 0.2412, 0.7173, 0.4775], ["O", 0.2414, 0.2459, 0.4791], ["O", 0.0175, 0.7534, 0.9474], ["O", 0.4753, 0.2077, 0.9445], ["O", 0.9123, 0.1021, 0.5857], ["O", 0.255, 0.1934, 0.9054], ["Ti", 0.1575, 0.0946, 0.9312], ["O", 0.0167, 0.3737, 0.8734], ["Ti", 0.7185, 0.5706, 0.5812], ["O", 0.1768, 0.593, 0.9784], ["O", 0.1252, 0.5656, 0.8979], ["O", 0.0755, 0.6978, 0.7345], ["O", 0.1206, 0.3817, 0.7086], ["O", 0.259, 0.7665, 0.764], ["O", 0.0336, 0.9549, 0.6523], ["O", 0.4511, 0.2329, 0.6254], ["Ti", 0.8996, 0.9005, 0.6613], ["O", 0.2475, 0.6539, 0.6868], ["O", 0.7866, 0.2185, 0.8712], ["O", 0.9176, 0.2734, 0.9545], ["O", 0.6367, 0.6428, 0.4572], ["O", 0.5605, 0.0431, 0.4811], ["Ti", 0.4208, 0.1782, 0.8979], ["O", 0.0999, 0.2199, 0.8181], ["Ti", 0.4279, 0.6972, 0.8586], ["O", 0.0164, 0.5459, 0.6674], ["O", 0.4326, 0.4534, 0.8085], ["O", 0.2928, 0.4735, 0.4855], ["O", 0.0006, 0.9837, 0.4809], ["Ti", 0.803, 0.0659, 0.7496], ["Ti", 0.9763, 0.6491, 0.6313], ["O", 0.8602, 0.8895, 0.4363], ["O", 0.7513, 0.2374, 0.6312], ["O", 0.3783, 0.5566, 0.8835], ["Ti", 0.8147, 0.9917, 0.5718], ["O", 0.0178, 0.22, 0.5066], ["O", 0.5932, 0.2467, 0.6956], ["O", 0.2422, 0.3845, 0.8487], ["O", 0.3488, 0.3922, 0.9766], ["Ti", 0.4767, 0.1555, 0.6741], ["Ti", 0.1722, 0.0233, 0.659], ["O", 0.7814, 0.9541, 0.6302], ["O", 0.4276, 0.8932, 0.7381], ["O", 0.5739, 0.063, 0.6468], ["O", 0.3253, 0.6628, 0.6111], ["Ti", 0.8653, 0.8897, 0.4937], ["O", 0.6958, 0.4208, 0.566], ["Ti", 0.2033, 0.1082, 0.8059], ["Ti", 0.1289, 0.2776, 0.8652], ["Ti", 0.5106, 0.9725, 0.8512], ["Ti", 0.2108, 0.7211, 0.5777], ["O", 0.9022, 0.9953, 0.7843], ["O", 0.4393, 0.3208, 0.8737], ["O", 0.1186, 0.1376, 0.982], ["O", 0.0851, 0.5539, 0.4592], ["O", 0.8264, 0.9513, 0.705], ["O", 0.0471, 0.167, 0.8976], ["O", 0.5641, 0.2305, 0.5475], ["Al", 0.1053, 0.2869, 0.6679], ["O", 0.501, 0.7548, 0.5179], ["O", 0.356, 0.4507, 0.7052], ["O", 0.8963, 0.7491, 0.6589], ["Ti", 0.4027, 0.5601, 0.5771], ["O", 0.0891, 0.5642, 0.8272], ["Ti", 0.2749, 0.0738, 0.5638], ["O", 0.0991, 0.7292, 0.6148], ["O", 0.4812, 0.671, 0.7664], ["O", 0.6679, 0.4977, 0.7674], ["O", 0.4315, 0.8306, 0.826], ["Ti", 0.0992, 0.1056, 0.4878], ["Ti", 0.8951, 0.1939, 0.9102], ["O", 0.2878, 0.2909, 0.773], ["O", 0.7927, 0.0301, 0.516], ["O", 0.6607, 0.9397, 0.9527], ["O", 0.1809, 0.5289, 0.7595], ["Ti", 0.0535, 0.5438, 0.7195], ["O", 0.411, 0.9992, 0.8945], ["O", 0.4777, 0.7798, 0.901], ["Ti", 0.7403, 0.2699, 0.6837], ["Ti", 0.6301, 0.8361, 0.9168], ["O", 0.0463, 0.783, 0.8063], ["Ti", 0.5639, 0.3968, 0.5398], ["O", 0.5175, 0.2427, 0.7961], ["Ti", 0.1435, 0.676, 0.7907], ["Ti", 0.2621, 0.3533, 0.5155], ["O", 0.2581, 0.7732, 0.9221], ["O", 0.2723, 0.9978, 0.9561], ["O", 0.8845, 0.6014, 0.5902], ["O", 0.673, 0.6301, 0.6256], ["O", 0.5196, 0.0125, 0.7989], ["O", 0.2087, 0.0409, 0.5184], ["Al", 0.6389, 0.7145, 0.5033], ["O", 0.3769, 0.8744, 0.461], ["O", 0.924, 0.8884, 0.8689], ["O", 0.2368, 0.0474, 0.7593], ["Al", 0.4032, 0.7946, 0.7751], ["O", 0.6523, 0.0335, 0.728], ["O", 0.7124, 0.1485, 0.7895], ["O", 0.6585, 0.0442, 0.5693], ["Ti", 0.5395, 0.5518, 0.7886], ["O", 0.8322, 0.1846, 0.7181], ["O", 0.2755, 0.233, 0.5621], ["O", 0.4915, 0.6343, 0.678], ["O", 0.3271, 0.1546, 0.8344], ["O", 0.7134, 0.8305, 0.4836], ["Ti", 0.9409, 0.9108, 0.9218], ["O", 0.9063, 0.3701, 0.4592], ["O", 0.9181, 0.5213, 0.5145], ["O", 0.9789, 0.2886, 0.6422], ["Ti", 0.7552, 0.578, 0.9125], ["Ti", 0.6655, 0.2246, 0.8386], ["O", 0.4279, 0.0455, 0.5726], ["O", 0.7265, 0.6487, 0.7074], ["Ti", 0.8873, 0.2447, 0.6045], ["O", 0.927, 0.7469, 0.4924], ["O", 0.7989, 0.5199, 0.9575], ["O", 0.5584, 0.4344, 0.4902], ["O", 0.8698, 0.0508, 0.9257], ["Ti", 0.2497, 0.4056, 0.7386], ["O", 0.637, 0.3758, 0.8429], ["Ti", 0.9247, 0.6557, 0.5345], ["O", 0.3091, 0.6326, 0.5395], ["O", 0.6368, 0.9112, 0.8691], ["Ti", 0.2382, 0.5354, 0.8584], ["Ti", 0.9714, 0.3683, 0.5163], ["O", 0.1307, 0.1478, 0.683], ["Ti", 0.5594, 0.1173, 0.7655], ["O", 0.9059, 0.3364, 0.5616]]}, "structure_after_r2scan": {"lattice_angstrom": [[11.814, 0.0, 0.0], [0.0, 11.814, 0.0], [0.0, 0.0, 34.063]], "sites_fractional": [["Ga", 0.9982, 0.9782, 0.4241], ["Ga", 0.2219, 0.2313, 0.4243], ["Ga", 0.988, 0.473, 0.4283], ["Ga", 0.2827, 0.7795, 0.428], ["Ga", 0.4921, 0.9726, 0.4398], ["Ga", 0.7905, 0.2811, 0.4387], ["Ga", 0.5621, 0.5113, 0.4417], ["Ga", 0.7467, 0.7782, 0.4298], ["As", 0.1216, 0.372, 0.3854], ["Sb", 0.3883, 0.1229, 0.3934], ["As", 0.1366, 0.8707, 0.3869], ["Sb", 0.392, 0.6111, 0.3958], ["As", 0.6473, 0.3795, 0.3937], ["Sb", 0.8731, 0.1282, 0.3903], ["As", 0.6136, 0.8776, 0.3885], ["Sb", 0.8732, 0.6291, 0.3926], ["Ga", 0.0059, 0.2453, 0.345], ["Ga", 0.2485, 0.007, 0.3468], ["Ga", 0.011, 0.745, 0.3471], ["Ga", 0.2457, 0.5041, 0.348], ["Ga", 0.5173, 0.2537, 0.3493], ["Ga", 0.7367, 0.0032, 0.3476], ["Ga", 0.505, 0.7427, 0.3472], ["Ga", 0.7462, 0.5066, 0.3468], ["As", 0.125, 0.125, 0.3035], ["Sb", 0.375, 0.375, 0.3035], ["As", 0.125, 0.625, 0.3035], ["Sb", 0.375, 0.875, 0.3035], ["As", 0.625, 0.125, 0.3035], ["Sb", 0.875, 0.375, 0.3035], ["As", 0.625, 0.625, 0.3035], ["Sb", 0.875, 0.875, 0.3035], ["Ga", 0.0087, 0.0, 0.2601], ["Ga", 0.2413, 0.25, 0.2601], ["Ga", 0.0087, 0.5, 0.2601], ["Ga", 0.2413, 0.75, 0.2601], ["Ga", 0.5087, 0.0, 0.2601], ["Ga", 0.7413, 0.25, 0.2601], ["Ga", 0.5087, 0.5, 0.2601], ["Ga", 0.7413, 0.75, 0.2601], ["As", 0.125, 0.375, 0.2168], ["Sb", 0.375, 0.125, 0.2168], ["As", 0.125, 0.875, 0.2168], ["Sb", 0.375, 0.625, 0.2168], ["As", 0.625, 0.375, 0.2168], ["Sb", 0.875, 0.125, 0.2168], ["As", 0.625, 0.875, 0.2168], ["Sb", 0.875, 0.625, 0.2168], ["Ga", 0.0087, 0.25, 0.1734], ["Ga", 0.2413, 0.0, 0.1734], ["Ga", 0.0087, 0.75, 0.1734], ["Ga", 0.2413, 0.5, 0.1734], ["Ga", 0.5087, 0.25, 0.1734], ["Ga", 0.7413, 0.0, 0.1734], ["Ga", 0.5087, 0.75, 0.1734], ["Ga", 0.7413, 0.5, 0.1734], ["As", 0.125, 0.125, 0.1301], ["Sb", 0.375, 0.375, 0.1301], ["As", 0.125, 0.625, 0.1301], ["Sb", 0.375, 0.875, 0.1301], ["As", 0.625, 0.125, 0.1301], ["Sb", 0.875, 0.375, 0.1301], ["As", 0.625, 0.625, 0.1301], ["Sb", 0.875, 0.875, 0.1301], ["Ga", 0.9993, 0.007, 0.0857], ["Ga", 0.2392, 0.2491, 0.0866], ["Ga", 0.0082, 0.4992, 0.0858], ["Ga", 0.2371, 0.7524, 0.0868], ["Ga", 0.5099, 0.0035, 0.0875], ["Ga", 0.7333, 0.2572, 0.0823], ["Ga", 0.5089, 0.5002, 0.0862], ["Ga", 0.7457, 0.7455, 0.0892], ["As", 0.1178, 0.3684, 0.0428], ["Sb", 0.3819, 0.1342, 0.0422], ["As", 0.1155, 0.8762, 0.0431], ["Sb", 0.3706, 0.6237, 0.0459], ["As", 0.61, 0.3874, 0.0341], ["Sb", 0.8567, 0.1194, 0.0383], ["As", 0.6289, 0.8718, 0.0496], ["Sb", 0.8694, 0.6231, 0.0421], ["Ga", 0.0033, 0.2385, 0.9989], ["Ga", 0.2253, 0.0198, 0.0082], ["Ga", 0.9751, 0.7732, 0.0007], ["Ga", 0.2584, 0.4763, 0.0046], ["Ga", 0.4528, 0.2889, 0.9908], ["Ga", 0.7524, 0.9527, 0.9981], ["Ga", 0.5138, 0.7488, 0.0088], ["Ga", 0.702, 0.5529, 0.9965], ["O", 0.6174, 0.4948, 0.9081], ["O", 0.8728, 0.5414, 0.8744], ["Ti", 0.5489, 0.1195, 0.5897], ["Al", 0.2082, 0.7594, 0.7163], ["O", 0.1313, 0.9737, 0.8327], ["Ti", 0.1848, 0.5739, 0.4967], ["O", 0.2063, 0.0404, 0.6067], ["Ti", 0.1431, 0.6658, 0.9365], ["O", 0.6153, 0.6762, 0.9754], ["O", 0.1013, 0.6486, 0.5413], ["O", 0.5536, 0.5563, 0.5622], ["O", 0.885, 0.862, 0.5542], ["Ti", 0.3627, 0.782, 0.51], ["Ti", 0.5302, 0.4431, 0.87], ["O", 0.0779, 0.9518, 0.9252], ["O", 0.9336, 0.5174, 0.743], ["O", 0.1218, 0.111, 0.4346], ["O", 0.2839, 0.6512, 0.8305], ["Al", 0.6359, 0.6785, 0.6702], ["Al", 0.0091, 0.5032, 0.8654], ["O", 0.5585, 0.6053, 0.8428], ["Ti", 0.3608, 0.8733, 0.933], ["Ti", 0.3448, 0.9883, 0.7234], ["O", 0.4345, 0.8461, 0.976], ["O", 0.7552, 0.721, 0.9133], ["O", 0.2846, 0.8384, 0.5533], ["O", 0.7441, 0.6606, 0.5371], ["Ti", 0.3677, 0.5697, 0.6661], ["O", 0.8802, 0.8805, 0.9787], ["O", 0.7213, 0.2273, 0.4831], ["O", 0.13, 0.4159, 0.5267], ["Ti", 0.6876, 0.9594, 0.6761], ["O", 0.3537, 0.0533, 0.6709], ["Ti", 0.3451, 0.3188, 0.6055], ["O", 0.3969, 0.4024, 0.5534], ["Ti", 0.9953, 0.9059, 0.8228], ["O", 0.7707, 0.4105, 0.6922], ["Ti", 0.3913, 0.2877, 0.8144], ["O", 0.6307, 0.828, 0.6728], ["O", 0.2247, 0.3173, 0.6343], ["Ti", 0.6638, 0.115, 0.511], ["O", 0.4543, 0.1127, 0.7294], ["O", 0.227, 0.8963, 0.6968], ["Ti", 0.7803, 0.5185, 0.73], ["O", 0.5661, 0.1183, 0.867], ["O", 0.4007, 0.4605, 0.6224], ["O", 0.2482, 0.7135, 0.4769], ["O", 0.242, 0.2412, 0.4789], ["O", 0.0134, 0.7426, 0.9473], ["O", 0.4738, 0.2001, 0.9449], ["O", 0.922, 0.0989, 0.5854], ["O", 0.256, 0.184, 0.9042], ["Ti", 0.1572, 0.0859, 0.9318], ["O", 0.0263, 0.3578, 0.8723], ["Ti", 0.7254, 0.5678, 0.58], ["O", 0.1758, 0.587, 0.9778], ["O", 0.1269, 0.5547, 0.897], ["O", 0.0815, 0.6933, 0.7342], ["O", 0.129, 0.3787, 0.7072], ["O", 0.2651, 0.7576, 0.7651], ["O", 0.0452, 0.9518, 0.653], ["O", 0.4569, 0.2247, 0.6261], ["Ti", 0.9113, 0.8968, 0.6617], ["O", 0.2533, 0.6497, 0.6866], ["O", 0.7942, 0.2082, 0.8704], ["O", 0.9295, 0.2692, 0.9523], ["O", 0.6392, 0.6387, 0.4568], ["O", 0.5675, 0.0401, 0.4812], ["Ti", 0.423, 0.1664, 0.8985], ["O", 0.1122, 0.2013, 0.8169], ["Ti", 0.4318, 0.6863, 0.8606], ["O", 0.0276, 0.5431, 0.6652], ["O", 0.4476, 0.4415, 0.8102], ["O", 0.2993, 0.4673, 0.4848], ["O", 0.0075, 0.9807, 0.4812], ["Ti", 0.8133, 0.0572, 0.7502], ["Ti", 0.9834, 0.6476, 0.6301], ["O", 0.8663, 0.8894, 0.4367], ["O", 0.7588, 0.2314, 0.6312], ["O", 0.3825, 0.5415, 0.883], ["Ti", 0.8231, 0.9891, 0.5714], ["O", 0.0222, 0.2158, 0.5074], ["O", 0.602, 0.2402, 0.6953], ["O", 0.2497, 0.3718, 0.8468], ["O", 0.3464, 0.3869, 0.9748], ["Ti", 0.4862, 0.1479, 0.6753], ["Ti", 0.1855, 0.0198, 0.6594], ["O", 0.7929, 0.9522, 0.631], ["O", 0.4361, 0.8814, 0.7401], ["O", 0.5824, 0.0557, 0.6475], ["O", 0.3258, 0.6512, 0.6107], ["Ti", 0.8709, 0.8876, 0.493], ["O", 0.7052, 0.4186, 0.5641], ["Ti", 0.2103, 0.0848, 0.8083], ["Ti", 0.1388, 0.2616, 0.8643], ["Ti", 0.5218, 0.9585, 0.8551], ["Ti", 0.2159, 0.7151, 0.5766], ["O", 0.9132, 0.986, 0.7848], ["O", 0.4442, 0.3074, 0.8737], ["O", 0.1215, 0.1335, 0.982], ["O", 0.091, 0.5504, 0.4587], ["O", 0.8381, 0.9443, 0.7055], ["O", 0.0509, 0.1504, 0.8948], ["O", 0.5691, 0.2265, 0.5479], ["Al", 0.1145, 0.2827, 0.6672], ["O", 0.5071, 0.7516, 0.5176], ["O", 0.3637, 0.4461, 0.7027], ["O", 0.9038, 0.7449, 0.6589], ["Ti", 0.4092, 0.5541, 0.5758], ["O", 0.0952, 0.5482, 0.8256], ["Ti", 0.2836, 0.0713, 0.5635], ["O", 0.1033, 0.7304, 0.6131], ["O", 0.4858, 0.6574, 0.7677], ["O", 0.6813, 0.4915, 0.7699], ["O", 0.436, 0.8164, 0.8278], ["Ti", 0.105, 0.1029, 0.4882], ["Ti", 0.9025, 0.1856, 0.9095], ["O", 0.3055, 0.291, 0.7702], ["O", 0.7993, 0.0268, 0.5161], ["O", 0.6625, 0.9173, 0.9553], ["O", 0.1907, 0.5261, 0.7577], ["Ti", 0.0619, 0.5413, 0.7177], ["O", 0.4123, 0.9885, 0.8947], ["O", 0.4746, 0.7619, 0.9047], ["Ti", 0.7492, 0.2637, 0.6839], ["Ti", 0.6324, 0.8014, 0.925], ["O", 0.0476, 0.768, 0.8074], ["Ti", 0.5712, 0.3929, 0.5391], ["O", 0.5257, 0.2271, 0.7972], ["Ti", 0.1496, 0.6646, 0.7915], ["Ti", 0.2664, 0.348, 0.5151], ["O", 0.2537, 0.766, 0.9219], ["O", 0.2726, 0.9933, 0.9554], ["O", 0.8912, 0.6007, 0.5892], ["O", 0.6815, 0.6233, 0.6255], ["O", 0.5352, 0.9946, 0.8016], ["O", 0.216, 0.0372, 0.5185], ["Al", 0.6445, 0.7114, 0.5023], ["O", 0.3814, 0.8726, 0.4608], ["O", 0.9264, 0.8813, 0.8694], ["O", 0.2457, 0.0373, 0.7601], ["Al", 0.4094, 0.7819, 0.777], ["O", 0.6642, 0.0217, 0.7291], ["O", 0.7213, 0.1365, 0.7904], ["O", 0.6666, 0.042, 0.57], ["Ti", 0.5512, 0.5441, 0.7913], ["O", 0.8387, 0.1769, 0.7184], ["O", 0.286, 0.2294, 0.5615], ["O", 0.4959, 0.6344, 0.6757], ["O", 0.3343, 0.1428, 0.8337], ["O", 0.7199, 0.8273, 0.483], ["Ti", 0.9377, 0.904, 0.9233], ["O", 0.9117, 0.3663, 0.4598], ["O", 0.9235, 0.5175, 0.5145], ["O", 0.9853, 0.2818, 0.6434], ["Ti", 0.7626, 0.5643, 0.9096], ["Ti", 0.6708, 0.2125, 0.8397], ["O", 0.436, 0.0384, 0.5716], ["O", 0.7288, 0.6406, 0.7077], ["Ti", 0.8954, 0.2401, 0.6048], ["O", 0.9354, 0.7448, 0.4922], ["O", 0.7999, 0.5149, 0.9562], ["O", 0.562, 0.4303, 0.4897], ["O", 0.8698, 0.0455, 0.9267], ["Ti", 0.2591, 0.403, 0.7367], ["O", 0.6431, 0.3635, 0.8446], ["Ti", 0.9323, 0.6528, 0.5338], ["O", 0.3164, 0.6283, 0.5386], ["O", 0.6343, 0.8857, 0.8757], ["Ti", 0.2425, 0.5219, 0.8587], ["Ti", 0.9765, 0.3645, 0.5164], ["O", 0.145, 0.1454, 0.6829], ["Ti", 0.57, 0.0996, 0.7681], ["O", 0.9147, 0.3342, 0.5628]]}, "definitions": "The barrier for holes is the channel's valence edge less the insulator's, and that for electrons is the insulator's conduction edge less the channel's. By our own rule, the glass's valence edge passes over one filled level for every 20 anions, which in oxides usually puts it 0.2 to 0.7 eV under the highest, and with nitrogen can put it further. Its conduction edge passes over up to as many empty levels that are spread over fewer than ten atoms.", "run_times": ["r²SCAN and HSE06 on the channel's crystal in our DFT code (8 atoms): 91 s on 16 vCPUs (AMD EPYC).", "melt, quench and vibrations of the glass with PET-MAD, 6 runs (106 atoms): 2,330 to 3,290 s each on 4 vCPUs (AMD EPYC).", "r²SCAN relaxation of the glass in our DFT code, 6 runs (106 atoms): 191 to 702 s each on 16 vCPUs (AMD EPYC, Intel Xeon).", "levels of the glass in our DFT code, once with HSE06 and twice with dielectric-dependent PBE0, 6 runs (106 atoms): 245 to 395 s each on 16 vCPUs (AMD EPYC).", "melt and quench of the insulator on the channel with PET-MAD, 10 runs (262 atoms): 680 to 1,458 s each on 16 vCPUs (AMD EPYC, Intel Xeon).", "r²SCAN relaxation of the stack in our DFT code, 10 runs (262 atoms): 291 to 994 s each on 16 vCPUs (AMD EPYC, Intel Xeon)."]}